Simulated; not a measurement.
{"formula": "Ti8C2N3", "space_group": "C2/m", "property": "Bader charges", "method": {"name": "r²SCAN, with Bader's analysis of the density", "program": "our DFT code", "known_error": "In our tests on over 100 crystals, our DFT code's and VASP's mean charges of an element differed by 0.01 e in the median, and by about 0.3 e at most, in perchlorates, where our DFT code's match a calculation with all the electrons."}, "notes": ["Sites are numbered by element in the order of the structure's list, and are given only where an element's atoms differ by 0.05 e or more.", "A Bader charge is not an oxidation state: in a salt it's usually smaller, and in an alloy it also counts how the atoms share the space.", "Our own script averages the atoms' charges, and gives any maximum of the density on a bond between two like atoms of a non-metal or metalloid to those atoms.", "Electrons between the atoms, as in an electride, count as an atom's unless the density has a maximum there."], "structure": {"cell": {"a": 10.48, "b": 6.043, "c": 5.175, "beta": 109.97}, "sites": [["Ti", "4i", 0.1184, 0, 0.7433], ["Ti", "4i", 0.3772, 0, 0.2716], ["Ti", "8j", 0.1244, 0.2408, 0.2608], ["C", "4i", 0.252, 0, 0.5119], ["N", "2a", 0, 0, 0], ["N", "4h", 0, 0.2501, 0.5]], "relaxed_in": "r²SCAN", "starting_structure": "a calculated one from the Alexandria database"}, "values": {"mean_charges_e": {"Ti": 1.26, "C": -2.18, "N": -1.92}, "charges_of_unlike_sites_e": {"Ti1": 1.3, "Ti2": 1.05, "Ti3": 1.35, "N1": -1.97, "N2": -1.89}, "mean_basin_volumes_Å3": {"Ti": 11.5, "C": 13.6, "N": 11.6}}, "ground_state": {"method": "r²SCAN", "program": "our DFT code", "energy_above_hull_meV_per_atom": 30, "magnetic_order": "none"}, "run_times": {"this_property": ["Our DFT code, r²SCAN single point with Bader charges (13 atoms, 640 k-points): 16 s on 16 vCPUs (AMD EPYC)."]}}